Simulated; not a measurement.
{"formula": "ZnSnSbP", "space_group": "I2_12_12_1", "property": "Raman spectrum", "method": {"name": "harmonic modes at Γ, from force constants by displacements in r²SCAN+rVV10, and Born charges and Raman tensors by perturbation theory in r²SCAN, with Placzek's formula for a powder's areas at 532 nm and 300 K, off resonance", "program": "The DFT code, with our own scripts for the modes, their symmetries and their areas", "known_error": "In our tests on 40 insulators, half of 110 measured Raman lines were met within 1.4%, and nine in ten within 7%."}, "notes": ["Strongest means of largest area. Widths aren't calculated, and a narrow line may stand taller.", "Only a few kinds of bond are examined in naming a mode's motion, so it may also stretch others.", "Stability away from Γ wasn't calculated.", "The values leave out spin–orbit coupling.", "The remaining notes are on the crystal's structure and ground state.", "The ground state's two gaps alone don't show whether spin–orbit coupling has inverted the bands.", "With spin–orbit coupling a gap in r²SCAN+rVV10 is usually too narrow, unless the bands are inverted, so it needn't be nearer the real one than the gap without."], "caution": "Some of these results are doubtful; see the notes after them.", "values": {"lines_allowed_by_symmetry": 21, "strongest_line_cm-1": null, "strongest_line_percent_of_area": null, "strongest_line_efficiency_1e-9_per_cm_per_sr": null, "total_efficiency_1e-9_per_cm_per_sr": null, "lines": [{"frequency_cm-1": 60, "symmetry": "B2", "area_percent_of_strongest": null, "kinetic_energy_and_motion": "Sn 43%, Zn 26%, Sb 21%"}, {"frequency_cm-1": 62, "symmetry": "B3", "area_percent_of_strongest": null, "kinetic_energy_and_motion": "Sn 38%, Zn 31%, Sb 19%"}, {"frequency_cm-1": 76, "symmetry": "B1", "area_percent_of_strongest": null, "kinetic_energy_and_motion": "Sb 40%, Zn 31%, Sn 27%"}, {"frequency_cm-1": 81, "symmetry": "A", "area_percent_of_strongest": null, "kinetic_energy_and_motion": "Sb 39%, Sn 34%, Zn 26%"}, {"frequency_cm-1": 81, "symmetry": "B2", "area_percent_of_strongest": null, "kinetic_energy_and_motion": "Sb 53%, Zn 28%, Sn 18%"}, {"frequency_cm-1": 98, "symmetry": "B3", "area_percent_of_strongest": null, "kinetic_energy_and_motion": "Sn 43%, Zn 42%, P 15%"}, {"frequency_cm-1": 159, "symmetry": "B2", "area_percent_of_strongest": null, "kinetic_energy_and_motion": "Zn 63%, Sn 35%"}, {"frequency_cm-1": 160, "symmetry": "B3", "area_percent_of_strongest": null, "kinetic_energy_and_motion": "Zn 79%, Sn 19%"}, {"frequency_cm-1": 172, "symmetry": "B1", "area_percent_of_strongest": null, "kinetic_energy_and_motion": "Sb 65%, Sn 25%"}, {"frequency_cm-1": 173, "symmetry": "A", "area_percent_of_strongest": null, "kinetic_energy_and_motion": "Sb 58%, Sn 32%"}, {"frequency_cm-1": 185, "symmetry": "A", "area_percent_of_strongest": null, "kinetic_energy_and_motion": "Zn 66%, Sn 30%"}, {"frequency_cm-1": 190, "symmetry": "B1", "area_percent_of_strongest": null, "kinetic_energy_and_motion": "Sb 58%, Zn 33%"}, {"frequency_cm-1": 192, "symmetry": "B2", "area_percent_of_strongest": null, "kinetic_energy_and_motion": "Zn 55%, Sb 44%"}, {"frequency_cm-1": 201, "symmetry": "B3", "area_percent_of_strongest": null, "kinetic_energy_and_motion": "Sn 49%, Sb 43%"}, {"frequency_cm-1": 202, "symmetry": "B2", "area_percent_of_strongest": null, "kinetic_energy_and_motion": "Sn 56%, Sb 44%"}, {"frequency_cm-1": 295, "symmetry": "B3", "area_percent_of_strongest": null, "kinetic_energy_and_motion": "P 80%"}, {"frequency_cm-1": 298, "symmetry": "B2", "area_percent_of_strongest": null, "kinetic_energy_and_motion": "P 79%; stretches Zn–P"}, {"frequency_cm-1": 298, "symmetry": "B3", "area_percent_of_strongest": null, "kinetic_energy_and_motion": "P 83%; stretches Zn–P"}, {"frequency_cm-1": 301, "symmetry": "B1", "area_percent_of_strongest": null, "kinetic_energy_and_motion": "P 86%; stretches Zn–P"}, {"frequency_cm-1": 305, "symmetry": "A", "area_percent_of_strongest": null, "kinetic_energy_and_motion": "P 91%; stretches Zn–P"}, {"frequency_cm-1": 308, "symmetry": "B1", "area_percent_of_strongest": null, "kinetic_energy_and_motion": "P 92%"}], "optical_modes_by_where_symmetry_allows_them": {"Raman": "4A", "Raman and infrared": "5B1 + 6B2 + 6B3"}, "mean_electronic_permittivity": null}, "structure": {"cell": {"a": 5.919, "b": 5.958, "c": 12.005}, "sites": [["Zn", "4c", 0, 0.25, 0.1041], ["Sn", "4c", 0, 0.25, 0.6178], ["Sb", "4a", 0.2104, 0, 0.25], ["P", "4b", 0.25, 0.487, 0]], "relaxed_in": "r²SCAN+rVV10", "starting_structure": "a calculated one from the Open Quantum Materials Database"}, "ground_state": {"method": "r²SCAN+rVV10", "program": "dft", "energy_above_hull_meV_per_atom": 56, "magnetic_order": "none"}, "notes_on_the_results": {"notes": ["In r²SCAN+rVV10 the crystal has almost no gap, so any laser would be in resonance.", "In r²SCAN+rVV10 the least direct gap is only 0.16 eV, under our limit of 0.3 eV, below which the response to a field may not be converged.", "In r²SCAN+rVV10 the least direct gap is only 0.16 eV, under our limit of 0.7 eV, below which a response of third order depends strongly on the gap, and may not be converged. So the lines' areas, the permittivity and any longitudinal frequency are unsettled, and nothing that rests on them counts as a value.", "By the unsettled areas, the line of largest area, at 173 cm⁻¹ and of symmetry A, has an efficiency of 66354 × 10⁻⁹ per cm and steradian, and 23% of the area of all the transverse lines. Together, they have 286509 × 10⁻⁹ per cm and steradian.", "The line at 305 cm⁻¹ is 80% as strong as the strongest, so the calculation's error could make them change places.", "A spectrum might not resolve the strongest and the line at 172.5 cm⁻¹. As one line, they would have an efficiency of 96403 × 10⁻⁹ per cm and steradian, but only vibrations that symmetry makes equal count as one line here.", "In the vibration at 173 cm⁻¹, with the largest move of an atom taken as 0.1 Å, the first-order changes of length include +0.02 Å for Zn–P (2.40 Å long), +0.07 Å for Zn–Sb (2.61 Å long) and −0.11 Å for Sn–Sb (2.77 Å long).", "With a least direct gap of only 0.16 eV in r²SCAN+rVV10, the Raman strengths are rough, and in our test a gap of 1.2 eV gave ZnO the wrong strongest line. They grow fast as a gap narrows, so any error in the gap shows in them, and a laser of 2.33 eV that is near the real gap, or above it, gives other strengths, by resonance.", "Polar modes are given at their transverse frequencies, with only the Raman area that is scattered within about 15 cm⁻¹ of those. Their longitudinal and oblique waves scatter at other frequencies, up to 314 cm⁻¹, and are left out of the lines, the total and the shares.", "The remaining notes are on the crystal's structure and ground state.", "In r²SCAN+rVV10, a gap as narrow as this crystal's is often half the real one, or less."]}, "run_times": {"this_property": ["r²SCAN+rVV10 finite-difference Γ-point phonons with their ground state, 2 runs (8 atoms): 82 s (200 k-points) and 7.0 min (720 k-points) on 16 vCPUs.", "r²SCAN DFPT permittivity and Born charges with their ground state (8 atoms, 200 k-points, 1,600-point k-mesh for the density and further k-points of its own for the field's response): 2.2 min on 16 vCPUs (AMD EPYC).", "r²SCAN DFPT Raman tensors and χ⁽²⁾ with their ground state (8 atoms, 4×4×4 k-mesh, 8×8×8 k-mesh for the density and further k-points of its own for the field's response): 28 min on 16 vCPUs (AMD EPYC).", "Together these used 10 vCPU-hours."]}}